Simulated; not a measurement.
{"formula": "CdZnTe2", "space_group": "Cm", "property": "phonon spectrum", "method": {"name": "harmonic phonons by finite displacements in r²SCAN+rVV10", "program": "The DFT code for the forces and phonopy 4.13 for the dynamical matrices, with our own scripts for the force constants, their interpolation and the sums", "known_error": "In our tests of r²SCAN on insulators without moments, the highest optical frequency at Γ, without any longitudinal shift, was typically 1.3% from the measured one (91 crystals) and the entropy at 298 K 1.2% (62), with nine in ten within about 6 and 4%, but one soft polar mode was 30% too low. Those tests had phonopy's usual interpolation, and not this one, which hasn't been tested against measurement. It's least sure for the softest sound waves, which it can make too stiff or too soft, and so for the displacements, above all in layers, chains or molecules."}, "notes": ["The force constants are from frozen waves at 6 distinct wavevectors, on a superlattice that is at least 8 Å across.", "The LO–TO splitting is from Born charges and ε∞ found by perturbation theory with r²SCAN.", "The optical frequencies at Γ are without the shift of the longitudinal modes.", "On a superlattice under 10 Å across the displacements may be off by 5% or more, since it has few of the long waves on which they rest.", "The sums over the modes are given whether or not the crystal survives to each temperature, and leave out anharmonicity and thermal expansion.", "An instability between the calculated wavevectors could be missed, as could a weak one to a uniform strain.", "The Debye temperature is that of a Debye spectrum with the same mean frequency, and can lie far from the usual one, which rests on the sound waves.", "Wavevectors q are in the reciprocal axes of the conventional cell.", "The values leave out spin–orbit coupling.", "The remaining notes are on the crystal's structure and ground state.", "The gap in r²SCAN+rVV10 is typically 20 to 30% too narrow, by our tests.", "With spin–orbit coupling a gap in r²SCAN+rVV10 is usually too narrow, so it needn't be nearer the real one than the gap without."], "structure": {"cell": {"a": 16.469, "b": 4.433, "c": 7.714, "beta": 117.39}, "sites": [["Cd", "2a", 0, 0, 0], ["Cd", "2a", 0.2414, 0, 0.9093], ["Zn", "2a", 0.4921, 0, 0.4873], ["Zn", "2a", 0.7496, 0, 0.4172], ["Te", "2a", 0.0501, 0, 0.6985], ["Te", "2a", 0.3097, 0, 0.3185], ["Te", "2a", 0.5676, 0, 0.248], ["Te", "2a", 0.8088, 0, 0.7966]], "relaxed_in": "r²SCAN+rVV10", "starting_structure": "a calculated one from the Alexandria database"}, "values": {"has_imaginary_modes": false, "highest_frequency_cm-1": 193, "optical_frequencies_at_gamma_cm-1": [27, 32, 41, 42, 43, 46, 120, 126, 128, 145, 147, 150, 152, 153, 158, 159, 166, 169, 170, 170, 178], "highest_longitudinal_frequency_at_gamma_cm-1": 193, "frequencies_at_zone_boundary_cm-1": {"q = (1, 0, 0)": [25, 26, 27, 28, 35, 45, 52, 57, 82, 84, 108, 129, 141, 147, 150, 152, 158, 160, 161, 166, 170, 174, 182, 183], "q = (1, 0, 1/2)": [29, 32, 33, 36, 39, 48, 54, 61, 81, 81, 110, 111, 146, 147, 151, 152, 158, 160, 164, 166, 169, 170, 179, 190], "q = (0, 0, 1/2)": [30, 30, 31, 39, 39, 49, 55, 59, 79, 84, 109, 113, 146, 146, 151, 151, 159, 161, 163, 168, 169, 170, 175, 192], "q = (1/2, 1/2, 1/2)": [31, 36, 38, 41, 41, 46, 56, 61, 107, 124, 126, 129, 141, 150, 152, 154, 157, 158, 160, 165, 166, 168, 174, 177], "q = (1/2, 1/2, 0)": [35, 43, 49, 52, 54, 58, 58, 62, 105, 109, 120, 124, 137, 145, 152, 154, 158, 162, 162, 165, 167, 169, 171, 177]}, "dispersion_cm-1": {"(ζ, 0, 0)": {"ζ = 0": [0, 0, 0, 27, 32, 41, 42, 43, 46, 120, 126, 128, 146, 147, 151, 152, 156, 159, 159, 167, 169, 170, 177, 190], "ζ = 1/4*": [8, 9, 23, 27, 32, 40, 42, 46, 47, 117, 123, 128, 145, 147, 151, 152, 157, 159, 160, 166, 170, 170, 177, 190], "ζ = 1/2*": [16, 17, 27, 32, 38, 42, 46, 47, 53, 109, 117, 128, 144, 147, 150, 152, 158, 159, 161, 166, 170, 173, 178, 188], "ζ = 3/4*": [23, 23, 27, 31, 36, 45, 49, 55, 66, 98, 110, 129, 142, 147, 150, 152, 158, 160, 161, 166, 170, 174, 180, 186], "ζ = 1": [25, 26, 27, 28, 35, 45, 52, 57, 82, 84, 108, 129, 141, 147, 150, 152, 158, 160, 161, 166, 170, 174, 182, 183]}, "(0, ζ, 0)": {"ζ = 0": [0, 0, 0, 27, 32, 41, 42, 43, 46, 120, 126, 128, 145, 148, 150, 153, 154, 157, 163, 166, 169, 170, 178, 188], "ζ = 1/4*": [28, 29, 36, 39, 42, 53, 56, 68, 71, 117, 124, 126, 141, 145, 148, 152, 159, 161, 162, 164, 167, 168, 176, 182], "ζ = 1/2*": [36, 39, 50, 52, 53, 57, 59, 65, 99, 116, 119, 125, 135, 148, 152, 155, 158, 161, 162, 166, 167, 169, 171, 177], "ζ = 3/4*": [35, 37, 43, 45, 51, 58, 63, 63, 89, 91, 110, 119, 141, 142, 155, 158, 159, 160, 161, 164, 168, 173, 177, 180], "ζ = 1": [25, 26, 27, 28, 35, 45, 52, 57, 82, 84, 108, 129, 141, 147, 150, 152, 158, 160, 161, 166, 170, 174, 182, 183]}, "(0, 0, ζ)": {"ζ = 0": [0, 0, 0, 27, 32, 41, 42, 43, 46, 120, 126, 128, 147, 148, 150, 152, 154, 159, 160, 166, 169, 170, 172, 193], "ζ = 1/8*": [10, 10, 21, 28, 36, 41, 42, 46, 47, 119, 122, 126, 147, 148, 151, 152, 155, 159, 161, 167, 169, 170, 172, 193], "ζ = 1/4*": [18, 19, 30, 40, 41, 42, 46, 48, 52, 111, 116, 120, 146, 147, 151, 151, 157, 159, 163, 167, 168, 170, 173, 192], "ζ = 3/8*": [26, 27, 31, 39, 40, 49, 52, 56, 64, 97, 111, 115, 146, 147, 151, 151, 159, 160, 163, 168, 169, 170, 174, 192], "ζ = 1/2": [30, 30, 31, 39, 39, 49, 55, 59, 79, 84, 109, 113, 146, 146, 151, 151, 159, 161, 163, 168, 169, 170, 175, 192]}}, "density_of_states": {"bin_width_cm-1": 10, "percent_of_modes": [0, 1, 2, 9, 10, 8, 4, 1, 1, 2, 3, 4, 5, 2, 7, 14, 17, 8, 2, 0]}, "mean_frequency_cm-1": 113, "mean_frequency_by_element_cm-1": {"Cd": 99, "Zn": 132, "Te": 111}, "debye_temperature_of_the_mean_frequency_K": 217, "widest_gap_cm-1": 0, "zero_point_energy_meV_per_atom": 21.1, "vibrational_free_energy_meV_per_atom": {"50 K": 19, "100 K": 12, "200 K": -17, "298 K": -58, "600 K": -227, "1000 K": -510}, "vibrational_entropy_J_per_K_mol_atoms": {"50 K": 8.8, "100 K": 19.8, "200 K": 34.9, "298 K": 44.4, "600 K": 61.6, "1000 K": 74.2}, "isochoric_heat_capacity_J_per_K_mol_atoms": {"50 K": 11.9, "100 K": 19.5, "200 K": 23.3, "298 K": 24.2, "600 K": 24.8, "1000 K": 24.9}, "isochoric_specific_heat_at_298_K_J_per_g_K": 0.224, "mean_on_site_force_constant_N_per_m": {"Cd": 84, "Zn": 78, "Te": 113}, "rms_displacement_along_one_axis_at_298_K_Å": {"Cd": 0.149, "Zn": 0.137, "Te": 0.123}, "rms_displacement_along_one_axis_at_0_K_Å": {"Cd": 0.048, "Zn": 0.052, "Te": 0.041}, "rms_displacement_by_axis_at_298_K_Å": {"Cd": {"a": 0.15, "b": 0.153, "c": 0.148}, "Zn": {"a": 0.134, "b": 0.137, "c": 0.14}, "Te": {"a": 0.121, "b": 0.125, "c": 0.126}}}, "ground_state": {"method": "r²SCAN+rVV10", "program": "dft", "energy_above_hull_meV_per_atom": 19, "magnetic_order": "none"}, "notes_on_the_results": {"notes": ["For the interpolation, each force constant, apart from the dipoles' part, which is summed by Ewald's method, is shared among its pair's periodic images, with weights that fall as the seventh power of their distance, and the shares are then adjusted to meet Born and Huang's conditions of rotational invariance and zero stress. That leaves the modes at the superlattice's own wavevectors as they were calculated.", "The zone's boundary is listed only where a wave doubles the cell. The softest mode there has 50% of its kinetic energy on Te and 46% on Cd, and moves the atoms mostly along b.", "The spectrum has no gap wider than 6 cm⁻¹.", "The dispersion's lines are in the reciprocal axes of the conventional cell, and run from Γ up to the wave that doubles the primitive cell. A point with * is interpolated, which is least sure for the lowest branches, and can make a real mode imaginary, or an imaginary one real. At ζ = 0 the longitudinal modes have their shift for that direction. On a superlattice under 10 Å across, a low mode with * can be off by half or more, as one was in our test of HfVGe.", "The remaining notes are on the crystal's structure and ground state.", "Another structure of this formula, one from the Materials Project in space group I-42d, lies 15 meV per atom below the crystal."]}, "run_times": {"this_property": ["r²SCAN+rVV10 single point, 33 runs (8 atoms, 96 k-points): 21 to 37 s each on 4 vCPUs (AMD EPYC), summing to 17 min.", "r²SCAN+rVV10 single point, 98 runs (16 atoms, 48 k-points): 13 to 31 s each on 16 vCPUs (AMD EPYC), summing to 32 min.", "r²SCAN DFPT permittivity and Born charges with their ground state (8 atoms, 96 k-points, 450-point k-mesh for the density and further k-points of its own for the field's response): 2.1 min on 16 vCPUs (AMD EPYC).", "phonopy, phonon spectrum and thermal properties from given force constants (8 atoms): 4 s on 4 vCPUs (AMD EPYC).", "phonopy, phonon spectrum and thermal properties from given force constants (8 atoms): 13 s on 1 vCPU (Intel Xeon).", "phonopy, phonon density of states from given force constants (8 atoms): 5 s on 1 vCPU (Intel Xeon).", "phonopy, phonon dispersion from given force constants (8 atoms): 1 s on 1 vCPU (Intel Xeon).", "Together these used 10 vCPU-hours."]}}